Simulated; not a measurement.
{"fragment": "MoO2I2", "formula": "MoO2I2", "covered_by": "CO*, 12 in the cell, or 10.7 a nm²", "face": "Mo(110)", "about": "Part of a network of reactions for the thermal atomic layer deposition of Mo on itself. The slab was cut from the crystal at rev-vdW-DF2's lattice (a = 3.149 Å), and is 6.7 Å thick, with its lowest 50% of atoms held. In rev-vdW-DF2's tests of this slab with Cl, CO and an adatom, a finer k-mesh than the energies' moved an energy of adsorption by up to 0.03 eV (1.5%), a wider cell (where the site was the same) by 0.02 eV (0.8%), and more held layers by 0.02 eV (0.9%), where the percentages are of those energies' mean size. ", "method": "Plane-wave PAW DFT in our DFT code. rev-vdW-DF2 made the structures and vibrations, from starts that learned potentials proposed, and r²SCAN+rVV10, optB88-vdW and RPBE are single points on those structures. optB88-vdW is close kin to rev-vdW-DF2, so their agreement shows little. RPBE has no dispersion, so it binds large fragments too weakly, to the slab and to each other. A star marks what is adsorbed. Energies are electronic, with no zero-point energy unless they say so. PET-MAD ran with D3 dispersion. The slab is Mo64, with its lowest 32 atoms held, in a cell of 1.12 nm² by 27.5 Å, with a dipole correction. Its k-mesh is 2×2 shifted for structures and 3×3 for energies, which are extrapolated from a Gaussian smearing of 0.2 eV. Each energy had a search for lower electronic states. rev-vdW-DF2's also tested for a magnet, and the other methods have spin only where it found one. In a bond or a structure the slab's atoms are marked (s) and the layer's (l), and z is from the slab's highest atom under the layer alone. Atoms count as bonded within 1.22 times the sum of their covalent radii plus 0.1 Å, and hollows of different stacking aren't told apart. Wavenumbers are with the slab held still, so by the reduced mass the stretch of a bond to one of its atoms is too low, by up to about half where that atom is much the lighter. The layer is held still too, so the stretch of a heavy atom's bond to one of its light atoms can be several times too low. The layer's copies are spectators, and whatever the equation names is added to them. Every structure has that same count, which stay whole on the slab but are arranged anew, and its energy is taken against the layer alone, as its own search arranged it, which needn't be the lowest way. What is added can squeeze the spectators into the rest of a small cell, which can cost more than on a wide face at this coverage. Only a metal atom that is added, bare or in a complex, may bond to spectators, and not if one of its ligands is their like. Any other bond to one counts as another species, and so as another step. Whether such a layer would form, or last at a process's temperature, isn't tested here.", "the_layer_alone_in_rev-vdW-DF2": {"copies_by_their_bonds": {"C to 1 Mo": 8, "C to 3 Mo": 4}}, "known_errors": ["Against 9 binding energies of H, O and small molecules on Ru, Rh and Ir, derived from measurements, the mean absolute error was 0.33 eV (29% of the mean size) in rev-vdW-DF2, 0.49 (43%) in r²SCAN+rVV10, 0.33 (29%) in optB88-vdW and 0.29 (25%) in RPBE. In rev-vdW-DF2, all of them were too strong. RPBE's error is mostly that of NH₃ and two alkanes, which it binds too weakly or not at all. In rev-vdW-DF2, 7 differences between them of over 0.2 eV (0.61 on average) were 25% off, and 100% had the right sign. So rev-vdW-DF2 missed our pass mark (0.2 eV and 25%, with differences under 50% off and 85% right in sign). Trends between faces are barely tested. No measured case had a halogen, a precursor or a large ligand, or was on Mo or a compound.", "In all 26 whole reactions that were checked against tabulated enthalpies (of metal halides, carbonyls and RuO₄), all four methods put the way from the gaseous precursor to the film too far uphill, by a mean 1.6 to 1.9 eV a molecule (47% to 57% of the mean size). Their spread doesn't show this error, and how it's shared among the steps is unknown.", "That check is of clean faces. Among spectators only two values were checked, water's binding among O on Ru and CO's barrier to burning among O on Rh (with 0.44 of a layer, against the measured 0.5), and the mean absolute error was 0.18 eV (20% of the mean size) in rev-vdW-DF2, 0.33 (37%) in r²SCAN+rVV10, 0.18 (21%) in optB88-vdW and 0.27 (30%) in RPBE. These are too few for a pass.", "A lower arrangement may exist. A fragment that is no step's reactant has seldom had such a start.", "Of 161 random states and tops on covered faces, a search twice as long from another seed found one lower by over 0.1 eV for 29 (18%), by 1.12 eV at most, and only a higher one for 25. It found one for 1 of the 2 that had none.", "In 14 random cases with no spin in the narrower cells, VASP's r²SCAN+rVV10 gave the saddles' heights over their two ends within 0.008 eV of this program's on average (1.0% of their mean size), and 0.04 eV at worst."], "search": "The learned potential PET-MAD relaxed 56 starts, and then 48 changes to the lowest. The starts brought the free molecule down onto the layer or into a hole in it, or took its poses from the clean face, so a lower form may lie behind a barrier. Some were set aside, as it broke up (3 starts). Another learned potential relaxed the lowest again. DFT relaxed 5 of the proposed structures.", "reaction": "MoO2I2(g) → MoO2I2*", "its_energy_eV": {"covered": {"rev-vdW-DF2": -1.81, "r²SCAN+rVV10": -2.41, "optB88-vdW": -1.38, "RPBE": 2.09, "range": "4.50 eV, 234% of their mean size (1.03 eV without RPBE)", "signs": "differ, but only by RPBE's"}, "clean": {"rev-vdW-DF2": -6.28, "r²SCAN+rVV10": -7.0, "optB88-vdW": -6.14, "RPBE": -4.01}}, "rise_from_the_clean_face_eV": {"rev-vdW-DF2": 4.47, "r²SCAN+rVV10": 4.59, "optB88-vdW": 4.76, "RPBE": 6.1, "range": "1.63 eV, 33% of their mean size (0.29 eV without RPBE)", "signs": "agree"}, "entrance": "PET-MAD pressed the molecule through the layer onto the slab and lifted it off in several ways, and DFT relaxed only the highest point of the lowest one or two, with the height of its centre held and springs that keep its bonds from stretching far, which can raise it. A point whose layer then moved by over 0.8 Å is passed over, so the easiest way in may be lower. It lay 3.5 Å from the slab, and at -0.03 eV against the free molecule in rev-vdW-DF2. So no clear barrier over the gas was seen, but the potential may hide one further in.", "in_rev-vdW-DF2": {"bonded": "Mo to 4 Mo; I to 3 Mo; O to 3 Mo (×2); Mo to a spectator's C; Mo to a spectator's O", "bonded_on_the_clean_face": "Mo to 4 Mo; I to 4 Mo (×2); O to 3 Mo (×2)", "bonds_to_the_slab_Å": {"Mo1–Mo(s)": [2.65, 2.71, 2.82, 2.98], "I3–Mo(s)": [2.79, 2.86, 2.94], "O4–Mo(s)": [2.07, 2.11, 2.31], "O5–Mo(s)": [2.05, 2.1, 2.15]}, "own_bonds_Å": {"Mo1–I2": 2.68, "Mo1–I3": 3.06, "Mo1–O4": 2.04, "Mo1–O5": 2.11}, "bader_charge_e": -1.18, "bader_charges_e": {"Mo1": 1.3, "I2": -0.22, "I3": -0.14, "O4": -1.03, "O5": -1.08}, "work_function_eV": {"the_layer_alone": 6.63, "with_it": 6.43}, "wavenumbers_cm-1": "37 51 80 113 117 129 151 216 252 360 370 427 458 517 537", "to_the_nearest_spectators_Å": ["Mo1–C(l) 2.20", "Mo1–O(l) 2.11", "O4–C(l) 2.80", "I3–O(l) 2.98"], "structure_Å": "Mo1 0.00 0.00 1.94; I2 -0.05 -0.91 4.46; I3 3.03 -0.15 2.32; O4 -1.94 -0.25 1.37; O5 0.15 -1.98 1.23; Mo(s) 0.92 1.38 -0.20; Mo(s) 1.75 -1.14 0.05; Mo(s) -1.88 1.47 0.15; Mo(s) -0.99 -1.13 -0.24; Mo(s) 3.54 1.41 -0.02; Mo(s) 4.50 -1.13 -0.03; Mo(s) -3.66 -1.03 0.04; Mo(s) 0.02 -3.63 -0.05; C(l) -0.10 2.16 1.54; O(l) -0.03 1.93 2.78; C(l) -2.99 -2.82 1.79; O(l) 2.62 2.75 2.88"}, "doubts": ["Some of these results are doubtful; see the notes after them."], "notes_on_the_results": {"doubts": ["On PET-MAD 109 of 112 starts of MoO2I2* on the clean face broke up, so it may split as it lands. Its state is only the lowest that stayed whole."]}, "run_times": ["a search for a fragment's layers with the learned potential PET-MAD (104 atoms): 2,762 s on 16 vCPUs (AMD EPYC).", "anneals by molecular dynamics, and relaxations with a learned potential, and not DFT (88 atoms): 91 s on one shared H100.", "relaxations with a learned potential, and not DFT, 2 runs (88 to 93 atoms): 1 to 3 s each on one shared H100.", "rev-vdW-DF2 relaxation of a slab in our DFT code, 10 runs (88 to 93 atoms): 81 to 608 s each on 16 vCPUs (AMD EPYC, Intel Xeon).", "rev-vdW-DF2 single point on a slab in our DFT code, with a search for lower electronic states, 5 runs (88 to 93 atoms): 29 to 1,228 s each on 16 vCPUs (AMD EPYC, Intel Xeon).", "a search for a fragment's poses with the learned potential PET-MAD (69 atoms): 658 s on 16 vCPUs (AMD EPYC).", "a search for a fragment's poses among spectators with the learned potential PET-MAD (93 atoms): 1,287 s on 16 vCPUs (Intel Xeon).", "r²SCAN+rVV10 single point on a slab in our DFT code, with a search for lower electronic states, 3 runs (88 to 93 atoms): 209 to 723 s each on 16 vCPUs (AMD EPYC, Intel Xeon).", "optB88-vdW single point on a slab in our DFT code, with a search for lower electronic states, 3 runs (88 to 93 atoms): 95 to 234 s each on 16 vCPUs (Intel Xeon).", "RPBE single point on a slab in our DFT code, with a search for lower electronic states, 3 runs (88 to 93 atoms): 43 to 120 s each on 16 vCPUs (AMD EPYC, Intel Xeon).", "rev-vdW-DF2 force constants of an adsorbate by finite differences in our DFT code (93 atoms): 626 s on 16 vCPUs (AMD EPYC).", "rev-vdW-DF2 relaxation with a molecule's height held in our DFT code, with the learned potential PET-MAD choosing the steps, 2 runs (93 atoms): 126 to 371 s each on 16 vCPUs (AMD EPYC, Intel Xeon)."]}